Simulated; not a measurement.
{"property": "capture of carriers at a defect's level", "host": "wurtzite AlN", "formula": "AlN", "space_group": "P6_3mc", "defect": "As on a site of Al", "symbol": "As_Al", "level": "(-3/-4)", "series": ["Capture at the levels of As_Al in wurtzite AlN", "Capture at the (-3/-4) level of As_Al in wurtzite AlN, alone and with a neighbouring defect", "Capture at the (-3/-4) level of defects on a site of Al in wurtzite AlN", "Capture at the (-3/-4) level of As on a cation's site, in several hosts"], "method": "Every value is calculated by DFT, and not measured, in our plane-wave PAW DFT code. Each is under its method's name: the screened hybrid HSE06; DD-r²SCAN, which is r²SCAN with a share of 1/ε∞ = 0.236 of unscreened exact exchange; the middle-range hybrid HISS; or plain r²SCAN, whose gap is too narrow. The cell has 160 sites, on r²SCAN's lattice, with one mean-value k-point and smooth cutoffs centred on 480 eV (HSE06 and HISS) and 510 eV (DD-r²SCAN and r²SCAN). Each charge's start came from a search of many sites, shapes and spins in r²SCAN and HSE06. HSE06 relaxed those starts. To find two states that a downhill path joins, one charge's structure is then given the other charge and relaxed. Each method relaxed both states at those spins, and followed each along the line through the minima, with closed shells kept unpolarised. Lower electronic states were searched for at both minima's structures, and not at the other points. The points take a looser SCF tolerance than the default, which moved a test's energy by under 0.2 meV. Where the carrier leaves its orbital on the defect, the difference of the two curves is extended as a straight line. Levels have Kumagai and Oba's correction (Phys. Rev. B 89, 195205), and count from that method's own band edges. The ions beyond the cell are added, as a second vibration that a point charge displaces, to the relaxation energies, Huang–Rhys factors, light, barriers and cross-sections. Cross-sections follow Alkauskas, Yan and Van de Walle (Phys. Rev. B 90, 075202), on each method's anharmonic curves. All take HSE06's electron–phonon coupling with the bands within 26 meV of the edge, uncorrected for the cell's charge, and a point charge's Sommerfeld factor at HSE06's harmonic mean mass. That analysis is by our own code. There is no spin–orbit coupling, dispersion term, vibrational entropy or narrowing of the gap by vibrations.", "lab_check": {"result": "This kind missed most of the marks that were set before it was compared with measurements. Only its levels passed. The figures are HSE06's, mostly for Si, Ge and GaN, and no gate oxide or silicon nitride was checked.", "levels": "Passed in HSE06 and DD-r²SCAN, and missed in the other two. 55 of 57 were found, and missed by 0.13 eV on average (10% of the gap), and by up to 0.67. DD-r²SCAN's missed by 0.13, HISS's by 0.18 and r²SCAN's by 0.28. Differences within a host missed by 0.14 eV, which is 90% of their mean size, though those over 0.2 eV had the right sign in 93% of pairs. The only three in oxides (Ga₂O₃ and ZnO) were all about 0.4 eV too shallow (34 to 71% of their depth). HSE06's gaps of GaN and AlN are 8% too narrow, and the other hybrids' 5 to 16% too wide. Oxides' gaps may be further off.", "relaxation_energies": "Missed. 20 were too large by 0.17 eV on average (53% of the measured mean), as an offset and not a factor, and the other hybrids' were larger still. In GaN about 0.07 eV of that comes from how the measured ones are defined. Changes within a host were good to 28%, and those over 0.1 eV had the right sign in 96% of pairs. Ten phonon energies were 37% too low, largely as they leave out the ions beyond the cell.", "light": "Missed. All 16 energies were too low, by 0.45 eV on average (17%; DD-r²SCAN's missed by 12% and HISS's by 11%) and by up to 1.3 in ZnO, though changes over 0.2 eV within a host all had the right sign. Ten widths in GaN were within 11% on average, but their order was unreliable.", "cross_sections": "Missed badly. 30 of 44 got a value. The 16 that release under three times their relaxation energy were off by a median factor of 10, and by up to 10⁵. The other 14 were off by a median factor of about 6,000, and by up to 10¹⁰ or more, nearly all too low, as were all 7 at attractive centres.", "barriers": "Missed. The cross-sections' own had a value for only 11, which missed by 0.02 eV on average, or as much as their size. Of the 16 classical barriers on the curves, 8 were under 0.1 eV, and the rest were 0.12 to 2.3 eV. So a high barrier or a small cross-section here doesn't show that the real capture is slow."}, "known_error": "A random sample, of 69 levels of 25 defects, was repeated in HSE06 in a cell about twice as large, at one k-point. In gaps over 2 eV the levels moved by 0.3% of the gap on average, the relaxation energies by 1.5% of their mean and the barriers by 5% of theirs. In narrower gaps those were 1.3%, 7% and 27%, the last mostly in a few cases. Cross-sections typically moved under twofold, but at worst by over 10⁵ (in Ge). By the later, fuller set of those repeats, about one in nine distances between the minima, and one in seven Huang–Rhys factors, moved by 10% or more. Searching 26 crossings in all coordinates changed their barriers by about 20% of their mean, and lowered 5 by over 0.1 eV. In a small cell, VASP's HSE06 repeated 172 sums of the two relaxation energies to 0.3% of their mean in the wider gaps, and to 0.5% in the narrower. In one more it ended in another electronic state, and was 55% higher. A barrier that rests on an extended curve is rough. Searching 47 defects again, with three times the random moves, found a state that was over 0.1 eV lower at 5 of their 154 stable charges (3%), all in oxides.", "definitions": "Q is the mass-weighted distance along the straight line from the higher charge's minimum (x = 0) to the lower's (x = 1). A charge's relaxation energy is its energy at the other's structure above its own minimum. Its phonon energy is from the cell's curvature along Q about that minimum, and its Huang–Rhys factor counts the phonons in its relaxation. A barrier on the curves is the least classical energy at which the two states meet, with the carrier at its band's edge. Tunnelling or a crossing off the line can make a real activation energy far lower, and a repulsive centre's field adds to it. Marcus's is (released − λ)²/4λ, for the mean relaxation energy λ, where the two are within twofold. A capture is inverted if it releases more than the final charge's relaxation energy. Light's energies are vertical ones, between the level and that band's edge. They're given where they lie in the gap and both charges keep the carrier on the defect, and don't show that it glows. A width is at half height, for a Gaussian. It takes one vibration along the line for all those in the cell, and so is narrower than they would give wherever soft and stiff ones both take part. A cross-section is for direct capture by many phonons alone, into one final structure, and is the coefficient over √(3kT/m), with the density-of-states mass. It leaves out capture through excited or hydrogen-like states, other vibrations, Auger capture and light, so a real one can be far larger. The carrier is taken to be in its band, though many oxides trap holes by themselves. A host's atom between the sites, with an empty site beside it, has sometimes just swung aside by about 1 Å, with its bonds whole. A small v is a vacancy.", "notes_with_values_in_HSE06_unless_they_name_another_method": ["Some of these results are doubtful; see the notes after them."], "band_gap_eV": {"HSE06": 5.59, "DD-r²SCAN": 6.65, "HISS": 6.62, "r²SCAN": 4.91}, "level_above_valence_band_eV": {"HSE06": 5.51, "DD-r²SCAN": 6.07, "HISS": 6.02, "r²SCAN": 5.02}, "distance_between_the_minima_u½Å": {"HSE06": 1.76, "DD-r²SCAN": 1.74, "HISS": 1.72, "r²SCAN": 1.72}, "longest_move_of_an_atom_Å": {"HSE06": 0.23, "DD-r²SCAN": 0.21, "HISS": 0.21, "r²SCAN": 0.21}, "part_of_each_relaxation_energy_from_ions_beyond_the_cell_eV": 0.2, "states": [{"charge": -3, "net_spin_μB": 1, "structure_in_HSE06": "One As lies 0.64 Å from a 4-fold site of Al, with 3 N at 2.00 to 2.57 Å and 2 Al at 2.52 to 2.58 Å. Of the host's other atoms, these have drawn together: Al–N from 3.08 to 2.04 Å.", "relaxation_energy_eV": {"HSE06": 0.85, "DD-r²SCAN": 0.89, "HISS": 0.92, "r²SCAN": 0.8}, "phonon_energy_meV": {"HSE06": 44, "DD-r²SCAN": 45, "HISS": 47, "r²SCAN": 43}, "Huang_Rhys_factor": {"HSE06": 17.0, "DD-r²SCAN": 17.0, "HISS": 17.0, "r²SCAN": 16.0}}, {"charge": -4, "net_spin_μB": 0, "structure_in_HSE06": "One As lies 0.70 Å from a 4-fold site of Al, with 2 N at 2.08 to 2.40 Å and 3 Al at 2.39 to 2.58 Å. Of the host's other atoms, these have drawn together: Al–N from 3.08 to 1.99 Å.", "relaxation_energy_eV": {"HSE06": 0.94, "DD-r²SCAN": 0.99, "HISS": 1.02, "r²SCAN": 0.9}, "phonon_energy_meV": {"HSE06": 45, "DD-r²SCAN": 47, "HISS": 48, "r²SCAN": 45}, "Huang_Rhys_factor": {"HSE06": 18.0, "DD-r²SCAN": 19.0, "HISS": 19.0, "r²SCAN": 17.0}}], "electron_capture": {"reaction": "As_Al(-3) + e⁻ → As_Al(-4)", "centre": "repulsive", "energy_released_eV": {"HSE06": 0.08, "DD-r²SCAN": 0.57, "HISS": 0.6, "r²SCAN": -0.11}, "barrier_on_the_curves_eV": {"DD-r²SCAN": 0.04, "HISS": 0.04}, "Marcus's_barrier_eV": {"HSE06": 0.19, "DD-r²SCAN": 0.04, "HISS": 0.04, "r²SCAN": 0.27}, "absorbed_light_that_frees_the_carrier_eV": {"HSE06": 0.93, "DD-r²SCAN": 1.46, "HISS": 1.52, "r²SCAN": 0.69}, "doubts_on_the_cross_section": "A point charge overstates the repulsion of so heavy or weakly screened a carrier.", "direct_multiphonon_cross_section_at_300_K_cm²": {"HSE06": "under 1e-24", "DD-r²SCAN": 1.9e-24, "HISS": 1.9e-24, "r²SCAN": "under 1e-24"}, "in_HSE06": {"coupling_eV_per_u½Å": 0.0009, "coupling_taken_at": "As_Al(-4)", "Sommerfeld_factor_at_300_K": 3.2e-06}}, "hole_capture": {"reaction": "As_Al(-4) + h⁺ → As_Al(-3)", "centre": "attractive", "energy_released_eV": {"HSE06": 5.51, "DD-r²SCAN": 6.07, "HISS": 6.02, "r²SCAN": 5.02}, "barrier_rests_on_an_extended_curve_in": "HSE06, DD-r²SCAN, HISS and r²SCAN", "barrier_on_the_curves_eV": {"HSE06": "over 2.5", "DD-r²SCAN": "over 2.5", "HISS": "over 2.5", "r²SCAN": "over 2.5"}, "Marcus's_barrier_eV": {"HSE06": "over 2.5", "DD-r²SCAN": "over 2.5", "HISS": "over 2.5", "r²SCAN": "over 2.5"}, "emitted_light_eV": {"HSE06": 4.66, "DD-r²SCAN": 5.18, "HISS": 5.1, "r²SCAN": 4.21}, "its_width_at_0_K_eV": {"HSE06": 0.5, "DD-r²SCAN": 0.52, "HISS": 0.53, "r²SCAN": 0.49}, "doubts_on_the_cross_section": "In HSE06 the capture releases over three times its relaxation energy, where one vibration gives far too little, and other routes usually take over. An attractive centre often captures much faster through its hydrogen-like states.", "direct_multiphonon_cross_section_at_300_K_cm²": {"HSE06": "under 1e-24", "DD-r²SCAN": "under 1e-24", "HISS": "under 1e-24", "r²SCAN": "under 1e-24"}, "in_HSE06": {"coupling_eV_per_u½Å": 0.013, "coupling_taken_at": "As_Al(-3)", "Sommerfeld_factor_at_300_K": 63.0}}, "agreement_between_methods": {"the_level_lies": {"in the gap's upper half": "HSE06, DD-r²SCAN and HISS", "outside the gap": "r²SCAN"}, "the_lower_barrier_on_the_curves_is": {"the electron's": "HSE06, DD-r²SCAN, HISS and r²SCAN"}, "the_electron's_capture_is": {"not inverted": "HSE06, DD-r²SCAN, HISS and r²SCAN"}, "the_hole's_capture_is": {"inverted": "HSE06, DD-r²SCAN, HISS and r²SCAN"}, "range_of_λ_among_the_hybrids_as_percent_of_its_mean": 8}, "atoms_in_HSE06": {"orbital_that_takes_the_carrier": "By Löwdin's projections at x = 0.5 and one k-point, which can make like atoms differ, it has 48% on As1 (mostly p), 14% on N3 (mostly p) and 6% on Al1 (mostly p), and 2% on the half of the atoms that is furthest from the defect.", "bonds_and_near_distances_that_change_most_Å_from_-3_to_-4": ["As1–N3 2.57 → 2.89", "Al2–As1 2.727 → 2.578", "Al1–As1 2.521 → 2.390", "N1–As1 2.004 → 2.082", "Al2–N7 1.918 → 1.976", "Al1–N6 1.946 → 1.999", "Al3–N2 2.037 → 1.992"], "columns": "atom | place at x = 0, in Å from the defect's middle | move to x = 1, in Å | moments at x = 0 and 1, in μB | Bader charges likewise", "nearest_atoms": ["As1 | 0.00 0.00 0.00 | 0.09 0.03 0.07 | 0.42 0.00 | -0.30 -0.87", "N1 | 0.10 1.62 -1.17 | -0.01 0.03 -0.06 | 0.05 0.00 | -2.25 -2.27", "N2 | 0.08 -0.60 2.35 | 0.01 -0.02 0.03 | 0.04 0.00 | -2.42 -2.43", "Al1 | 0.06 1.26 2.18 | 0.03 0.00 -0.07 | 0.07 0.00 | 2.47 2.46", "N3 | -1.68 -1.61 -1.08 | -0.18 -0.10 -0.09 | 0.16 0.00 | -2.33 -2.42", "Al2 | 1.65 2.15 -0.33 | -0.04 -0.06 0.05 | 0.03 0.00 | 2.48 2.48", "N4 | 2.01 -1.69 -1.14 | 0.04 -0.03 -0.03 | 0.01 0.00 | -2.42 -2.42", "N5 | 1.65 2.19 1.59 | 0.05 0.06 0.06 | 0.04 0.00 | -2.49 -2.50", "N6 | 0.09 1.36 4.12 | 0.01 0.00 -0.01 | 0.00 0.00 | -2.48 -2.48", "N7 | 1.67 3.97 -0.91 | 0.00 -0.01 0.02 | 0.00 0.00 | -2.48 -2.48", "Al3 | 0.09 -0.55 4.39 | 0.00 0.01 -0.02 | 0.00 0.00 | 2.50 2.50"]}, "curves_in_HSE06": {"columns": "x | Q in u½Å | the cell's energy in eV above its own minimum, of As_Al(-3) | of As_Al(-4). Brackets mark a point that the curve leaves out, as one charge's electrons are changing their state there or before it, and a dash one that wasn't obtained.", "points": ["-1.93 | -3.39 | 2.301 | –", "-1.38 | -2.42 | 1.379 | (3.430)", "-0.91 | -1.59 | 0.603 | (2.536)", "-0.45 | -0.79 | 0.147 | 1.541", "0.00 | 0.00 | 0.000 | 0.745", "0.25 | 0.44 | 0.043 | 0.420", "0.50 | 0.88 | 0.171 | 0.187", "0.75 | 1.32 | 0.376 | 0.047", "1.00 | 1.76 | 0.652 | 0.000", "1.43 | 2.52 | 1.278 | 0.140", "1.90 | 3.33 | (2.166) | 0.601", "2.36 | 4.16 | (3.342) | 1.404", "2.85 | 5.01 | – | 2.608"]}, "host_crystal": {"primitive_cell_Å": ["3.1071 0.0000 0.0000", "-1.5536 2.6908 0.0000", "0.0000 0.0000 4.9789"], "supercell_matrix": [[-4, 0, 0], [1, -2, 2], [2, 5, 0]], "nearest_image_Å": 12.4, "means_over_directions_in_r²SCAN": {"optical_permittivity": 4.24, "static_permittivity": 8.23, "mean_longitudinal_optical_phonon_meV": 113}, "masses_of_one_band_and_valley_in_HSE06": {"electron": {"density_of_states": 0.3, "harmonic_mean": 0.3}, "hole": {"density_of_states": 1.6, "harmonic_mean": 0.64}}}, "notes_on_the_results": {"notes_with_values_in_HSE06_unless_they_name_another_method": ["As_Al(-3) is never the lowest charge (a negative U), by at least 0.06 eV: -2 and -4 are equal at 5.57 eV from the valence band's edge.", "In HSE06, DD-r²SCAN, HISS and r²SCAN the charge correction of As_Al(-4) is large or fits poorly, so the level is less sure.", "In r²SCAN the level lies outside the gap, so one of the two charges would give up its carrier to a band."]}, "run_times": ["HSE06 relaxation and search for lower electronic states in our DFT code, 3 runs (160 atoms): 18 to 50 s each on one H100.", "HSE06 in our DFT code: both charges' relaxations, the points of both curves, and the searches for lower electronic states (160 atoms): 115 s on one H100.", "HSE06 relaxation of the perfect supercell, and band edges in the primitive cell, in our DFT code (160 atoms): 16 s on one H200.", "HSE06 electron–phonon couplings with the band edges in our DFT code (160 atoms): 124 s on one H100.", "DD-r²SCAN in our DFT code: both charges' relaxations, the points of both curves, and the searches for lower electronic states (160 atoms): 235 s on one H100.", "DD-r²SCAN relaxation of the perfect supercell, and band edges in the primitive cell, in our DFT code (160 atoms): 17 s on one H200.", "HISS in our DFT code: both charges' relaxations, the points of both curves, and the searches for lower electronic states (160 atoms): 157 s on one H100.", "HISS relaxation of the perfect supercell, and band edges in the primitive cell, in our DFT code (160 atoms): 34 s on one H200.", "r²SCAN in our DFT code: both charges' relaxations, the points of both curves, and the searches for lower electronic states (160 atoms): 482 s on 32 vCPUs (AMD EPYC 9755).", "r²SCAN relaxation of the perfect supercell, and band edges in the primitive cell, in our DFT code (160 atoms): 12 s on one H200."]}